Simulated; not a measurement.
{"formula": "MgAl2O4", "space_group": "Fd-3m", "property": "the electronic and static permittivities, Born charges and optical vibrations at Γ", "method": {"name": "the dielectric response, starting from the crystal as relaxed in BLYP", "program": "our DFT code", "run_in": "BLYP", "as_run": ["Our DFT code calculated the response to a field and the vibrations at Γ by perturbation theory in BLYP, for the relaxed crystal."], "by_quantity": ["birefringence: BLYP, of the electrons alone, at long wavelengths; in size", "refractive index: BLYP, of the electrons alone, at long wavelengths"], "in_general": "Perturbation theory gives the electronic permittivity and, except in most magnets, the Born charges. Where it can't take the ground state's functional, another stands in. Harmonic vibrations give the ions' part. Against measurements, r²SCAN's electronic permittivity was typically 5% off (HSE06's 2%), at worst 31% high or 66% low, and the top frequency 3%. Across 120 crystals, r²SCAN's static permittivity was typically 4% off below 20, and 21% above. Our DFT code gives the electrons' response and force constants. A repeat uses VASP. Our own scripts take slopes where runs give only forces or Berry phases, impose symmetry and sum rules, find the modes, and apply Gonze and Lee's formulas."}, "notes": ["Our DFT code calculated the response to a field and the vibrations at Γ by perturbation theory in BLYP, for the relaxed crystal."], "structure": {"origin_choice": 2, "cell": {"a": 8.209}, "sites": [["Mg", "8a", 0.125, 0.125, 0.125], ["Al", "16d", 0.5, 0.5, 0.5], ["O", "32e", 0.2636, 0.2636, 0.2636]], "relaxed_in": "BLYP", "starting_structure": "a measured one from the Crystallography Open Database"}, "values": {"electronic_permittivity": 3.02, "static_permittivity": 8.9, "refractive_index": 1.738, "birefringence": 0, "lowest_optical_vibration_at_Γ_in_cm⁻¹": 253, "highest_vibration_at_Γ_without_the_longitudinal_shift_in_cm⁻¹": 729, "highest_vibration_at_Γ_with_the_longitudinal_shift_in_cm⁻¹": 807}, "notes_on_the_results": {"notes": ["Electronic permittivity ε∞, with the ions held: 3.02. Well below the gap and above the vibrations, the mean gives a refractive index of 1.738.", "Born charges in e, as means over directions: Mg +2.04, Al +2.82 (principal values +2.53, +2.53 and +3.40), O −1.92.", "Static permittivity, with the ions free and the cell held: 8.87. Of the 5.85 that the ions add to the mean, 5.03 comes from the vibration at 431 cm⁻¹ (kinetic energy 49% Al and 46% O) and 0.63 from that at 629 cm⁻¹ (55% O and 44% Al). The lowest vibration that adds 0.1 or more is at 300 cm⁻¹ (52% Mg, 30% Al and 18% O), and adds 0.18. The polar vibrations' mean frequency, weighted by what each adds and taken over inverse squares, is 437 cm⁻¹.", "Optical vibrations at Γ, without the longitudinal shift, in cm⁻¹: 253 (×3), 300* (×3), 301 (×3), 315 (×3), 363 (×2), 379 (×2), 416 (×3), 431* (×3), 522 (×3), 551* (×3), 574 (×2), 626, 629* (×3), 631 (×3), 717, 729. Those marked * are infrared-active. The lowest one's kinetic energy is 87% Al and 13% O, and the highest one's 100% O. With the field that a long polar wave brings, the highest frequency in any direction is 807 cm⁻¹, and that vibration's kinetic energy is 56% O and 37% Al."]}, "run_times": {"this_calculation": ["Our DFT code, BLYP DFPT Γ-point phonons, permittivity and Born charges with their ground state (14 atoms, 4×4×4 k-mesh, 4×4×4 k-mesh for the field's response in a reduced basis): 63 s on 4 vCPUs (Intel Xeon)."]}}